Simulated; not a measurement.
{"formula": "Ba8P4OF2", "space_group": "I4/mmm", "property": "effective masses", "method": {"name": "r²SCAN+rVV10 without spin–orbit coupling or phonons, as the bare bands' conductivity masses, averaged over each edge's carriers at 300 K", "program": "The DFT code and BoltzTraP2 26.3.1", "known_error": "In our tests against HSE06 with spin–orbit coupling, r²SCAN's mean masses were 8% off for the electrons of 12 semiconductors and 13% off for the holes of nine, which were mostly too light."}, "notes": ["A carrier's mass is the harmonic mean over directions.", "The distance to the next band is the least at one k-point, among the states within 0.1 eV of the edge.", "Values are capped at 50 mₑ. A heavier mass is only rough, and the interpolation's noise can make it far too light.", "Coordinates of k are in the reciprocal axes of the conventional cell."], "caution": "The crystal's structure or ground state is in some doubt; see the notes after the results.", "structure": {"cell": {"a": 5.038, "c": 35.313}, "sites": [["Ba", "4c", 0, 0.5, 0], ["Ba", "4d", 0, 0.5, 0.25], ["Ba", "4e", 0, 0, 0.0861], ["Ba", "4e", 0, 0, 0.3457], ["P", "4e", 0, 0, 0.1788], ["P", "4e", 0, 0, 0.4352], ["O", "2a", 0, 0, 0], ["F", "4e", 0, 0, 0.2733]], "relaxed_in": "r²SCAN+rVV10", "starting_structure": "a calculated one from the Open Quantum Materials Database"}, "values": {"electron_mass_mₑ": 0.58, "electron_masses_by_direction_mₑ": {"in the ab plane": 0.39, "along c": "over 50"}, "electron_density_of_states_mass_mₑ": 0.96, "effective_density_of_conduction_states_at_300_K_per_cm3": 2.3e+19, "conduction_bottom_at": "Γ", "distance_to_the_next_conduction_band_eV": 0.15, "hole_mass_mₑ": 0.59, "hole_masses_by_direction_mₑ": {"in the ab plane": 0.43, "along c": 2.5}, "hole_density_of_states_mass_mₑ": 1.1, "effective_density_of_valence_states_at_300_K_per_cm3": 3e+19, "valence_top_at": "zone-boundary point k = (0, 0, 1)", "distance_to_the_next_valence_band_eV": 0.0}, "ground_state": {"method": "r²SCAN+rVV10", "program": "dft", "energy_above_hull_meV_per_atom": 53, "magnetic_order": "none"}, "notes_on_the_results": {"notes": ["The conduction band comes within 0.02 eV of its bottom at the zone-boundary point k = (0, 0, 1) too.", "Electrons, whose edge lies at Γ: 0.39 mₑ in the ab plane and over 1900 along c, with a harmonic mean of 0.58. Their band comes within 0.02 eV of that edge at the zone-boundary point k = (0, 0, 1), where the gap counts as direct. Their density-of-states mass, with all bands and valleys, is 0.96 mₑ. At the edge's own wavevector, the next band lies 0.22 eV higher. Among the states within 0.1 eV of the edge, that vertical distance falls to about 0.15 eV.", "Two bands meet at the valence top, to within 5 meV.", "The remaining notes are on the crystal's structure and ground state.", "At its size, the gap in r²SCAN+rVV10 is typically 20 to 40% too narrow, by our tests, and can be under half the real one."]}, "run_times": {"this_property": ["r²SCAN+rVV10 single point with band energies, 6 runs (15 atoms, 49 k-points): from 6 s (bands at 21 k-points) to 38 s (bands at 320 k-points) on 16 vCPUs (AMD EPYC), summing to 1.8 min.", "r²SCAN+rVV10 single point with band energies (15 atoms, 49 k-points, bands at 1 k-point): 12 s on 4 vCPUs (AMD EPYC).", "BoltzTraP2, band interpolation and Boltzmann transport (15 atoms, 10 bands, 296 irreducible k-points): 7 s on 4 vCPUs (AMD EPYC).", "Together these used 31 vCPU-minutes."]}}